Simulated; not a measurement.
{"material": "amorphous SiO₂/largely crystalline HfO₂ with an oxide layer of 75% Ca and 25% Sr", "family": "dipole layers between amorphous silica and largely crystalline hafnia", "design": {"dopant": "Sr", "codopant": "Ca", "share": 75}, "added_cations_1e14_per_cm2": {"Ca": 5.44, "Sr": 1.81}, "method": "Learned potentials made this structure. NEP89 quenched the two films, and PET-MAD relaxed them, and then, with every mass set to 25 u, melted the middle of the stack at 5000 K, held it at 3200 K for 4.5 ps, cooled it to 1400 K in 9 ps and then to 100 K, and relaxed it. r²SCAN at 500 eV (PAW, Γ point, dipole correction) then relaxed it for up to 12 steps, towards 0.12 eV/Å. Atoms tagged 0 stayed where the potentials put them, and those tagged 2 moved as one body. The undoped stacks' and crystalline oxides' values were calculated beforehand in the DFT code, with the same PAW files. A threshold shift is the vacuum step of a blank, which is the same stack with a layer of HfO₂, less this stack's.", "check_against_measurements": "This method missed its check: for six elements, differences between mean shifts were 0.32 V off, where 0.25 was allowed and predicting no change gives 0.44. That supports a large change's direction, and not its size. The other quantities are unchecked. No measured shift was compared for Ca. Measured with Sr alone, in other stacks: the most negative of five caps of unknown dose (Kirsch et al., Applied Physics Letters, 2008), whose shifts were 0.25 to 0.6 V in size (Sivasubramani et al., VLSI Symposium 2007).", "limits": "There is no silicon channel, gate metal or fixed charge, and the layer was put at the interface by hand. The potentials have no explicit long-range electrostatics. PET-MAD's energies favour large dipoles more than r²SCAN's do, so it probably exaggerates differences between layers. The slab's free faces can set its gap. The melt's height is fixed by an assumed volume for each oxide, which the added thickness mostly repeats.", "note": "This is one small glass. Its step scatters from glass to glass by 0.6 to 1.2 V, depending on the layer, so only the mean of many is a prediction. A state's shares are as the DFT code divides it among the atoms, and another division would give other shares.", "zero_of_the_shifts": "The blank only adds HfO₂ to HfO₂, which should shift nothing, yet its vacuum step lies 0.26 ± 0.05 V from that of the stack with no layer, for an unknown cause. So the zero of these shifts is unsure by about that much, and those from the blank were mostly more negative than the measured ones.", "threshold_shift_of_all_cells_V": {"mean": -0.994, "standard_error": 0.088, "cells": 128, "mean_from_the_stack_with_no_layer": -0.729}, "r2SCAN": {"vacuum_step_hafnia_less_silica_eV": 0.26, "slab_gap_eV": 3.225, "highest_filled_state_shares": {"O": 0.94, "Si": 0.02, "Hf": 0.01, "Ca": 0.03, "Sr": 0.0}, "lowest_empty_state_shares": {"O": 0.62, "Si": 0.31, "Hf": 0.0, "Ca": 0.02, "Sr": 0.05}, "threshold_shift_V": -1.78, "largest_force_left_eV_per_angstrom": 0.226, "dopants": {"Ca": {"effective_coordination_number": 4.71, "oxygen_bond_angstrom": 2.329, "share_of_its_oxygens_on_Si": 0.57, "share_of_its_oxygens_on_Hf": 0.52}, "Sr": {"effective_coordination_number": 3.89, "oxygen_bond_angstrom": 2.445, "share_of_its_oxygens_on_Si": 0.75, "share_of_its_oxygens_on_Hf": 0.25}}, "Si_O_Si_bridges": 41, "oxygens_on_one_Si": 14, "O_O_bonds": 0}, "structure_from_the_learned_potentials": {"cell_angstrom": [10.5, 10.5, 29.0], "elements": "O Si O Si O O O Si O O Si Si O O Si Si O Si O Si O O O O O O Si O O Si Si O Si O O O O O O O O O Si O Si Si Si Si O O O O O O O O Si Si O O O O Si Si O O Si O O O O Si O O Hf O Hf O O O O O O O Hf Hf O Hf O O O O O O O O O O O Hf O Hf O O O Hf Hf O Hf O Hf O O O O Hf O O O O O Hf Hf Hf O Hf O Hf O O O O O Hf Hf O Hf Hf Hf O Hf O Hf O O Ca O O Ca Ca Ca O Sr O O Ca Sr O Ca O", "tags": "1001101011100111000101100011100111001000000110010111100010001011001111101211211111111112221221112222222121112221222121212221111122212112222111221111111111111111", "positions_angstrom": [[5.885, 1.385, 12.328], [8.084, 5.656, 6.697], [2.458, 1.23, 7.893], [1.094, 0.327, 12.57], [4.049, 6.01, 10.002], [4.621, 7.228, 5.602], [2.107, 2.703, 10.034], [8.967, 0.831, 7.281], [6.597, 6.426, 12.54], [6.345, 9.178, 11.173], [1.594, 3.086, 11.536], [7.81, 8.662, 6.898], [7.625, 8.585, 8.531], [8.407, 6.851, 10.69], [3.037, 5.925, 11.287], [7.079, 9.408, 9.797], [8.011, 5.58, 8.325], [2.859, 3.557, 5.864], [8.404, 7.239, 6.37], [0.613, 6.434, 16.198], [5.014, 1.647, 7.34], [8.094, 8.798, 16.197], [10.282, 0.223, 13.505], [6.356, 9.006, 6.266], [0.539, 3.223, 8.061], [4.599, 8.04, 8.065], [6.299, 2.624, 11.416], [9.273, 4.434, 10.137], [5.347, 9.221, 16.22], [5.016, 5.669, 6.016], [3.93, 6.607, 8.491], [8.678, 9.803, 10.401], [1.253, 7.365, 9.345], [2.293, 4.533, 11.716], [9.648, 1.973, 6.332], [4.716, 5.544, 7.594], [0.555, 0.265, 10.983], [10.43, 6.488, 9.049], [6.643, 5.344, 5.932], [5.637, 10.237, 8.855], [2.336, 6.854, 8.249], [2.965, 3.714, 7.475], [6.07, 1.26, 8.486], [7.922, 2.855, 11.749], [5.451, 5.336, 12.855], [10.417, 3.417, 6.543], [4.815, 8.59, 6.536], [8.169, 6.718, 12.312], [9.85, 0.458, 8.576], [9.618, 6.49, 15.557], [8.637, 8.001, 13.118], [2.298, 9.833, 12.84], [1.867, 7.006, 10.851], [3.967, 4.629, 5.269], [7.546, 1.38, 7.839], [0.984, 8.976, 9.141], [6.843, 9.877, 16.175], [3.644, 0.997, 6.751], [3.87, 9.921, 6.321], [9.304, 4.615, 6.312], [1.966, 1.844, 12.512], [1.226, 3.705, 5.56], [9.01, 5.903, 9.53], [9.11, 3.954, 11.641], [8.76, 9.914, 6.493], [3.258, 1.998, 5.504], [10.267, 10.032, 9.798], [7.074, 0.459, 15.006], [6.032, 2.238, 9.822], [0.029, 3.274, 12.021], [1.144, 7.992, 16.368], [2.073, 2.758, 8.428], [1.499, 5.049, 19.81], [3.198, 9.012, 21.909], [8.311, 3.587, 18.115], [8.347, 7.625, 20.102], [1.446, 7.898, 22.195], [3.251, 7.607, 18.113], [3.208, 2.295, 18.291], [0.481, 5.41, 17.537], [1.412, 10.325, 19.826], [8.61, 5.155, 19.382], [6.705, 2.372, 18.074], [3.315, 4.851, 17.916], [3.148, 0.877, 19.66], [3.254, 6.192, 19.582], [5.028, 2.347, 20.066], [10.197, 10.485, 23.298], [8.446, 4.082, 23.724], [4.944, 4.082, 23.731], [4.975, 7.614, 20.028], [8.448, 1.277, 23.673], [1.449, 9.336, 23.721], [5.55, 4.882, 14.387], [8.403, 2.383, 20.025], [1.494, 7.627, 20.012], [10.196, 9.012, 21.908], [8.445, 9.334, 23.724], [4.946, 6.525, 23.674], [3.198, 5.232, 23.3], [10.194, 1.235, 21.713], [3.198, 10.482, 23.3], [1.443, 6.526, 23.666], [6.94, 10.328, 17.799], [1.442, 1.278, 23.67], [10.203, 1.078, 19.554], [10.33, 6.218, 19.606], [8.323, 3.834, 16.122], [6.697, 10.483, 23.3], [3.199, 3.762, 21.909], [8.445, 2.647, 22.198], [4.976, 10.321, 19.604], [6.692, 3.763, 21.91], [3.198, 1.236, 21.718], [4.947, 9.333, 23.727], [1.551, 3.607, 18.201], [6.691, 6.486, 21.718], [3.062, 10.139, 17.856], [6.694, 9.014, 21.908], [10.162, 2.646, 18.137], [10.196, 6.485, 21.713], [8.445, 7.898, 22.197], [6.695, 5.231, 23.302], [1.398, 8.857, 18.295], [1.412, 2.346, 20.029], [8.497, 8.924, 18.436], [4.737, 2.965, 16.322], [4.844, 8.838, 18.202], [1.449, 4.084, 23.723], [3.198, 6.486, 21.716], [4.95, 1.276, 23.676], [4.966, 5.075, 19.851], [8.448, 6.524, 23.668], [4.962, 3.577, 18.335], [6.678, 6.266, 19.578], [10.198, 3.76, 21.908], [4.946, 7.895, 22.199], [1.448, 2.647, 22.196], [10.197, 5.232, 23.297], [10.089, 7.69, 18.3], [6.727, 1.029, 19.603], [6.687, 7.651, 18.092], [4.946, 2.645, 22.2], [6.695, 1.237, 21.716], [10.208, 10.181, 17.968], [7.882, 10.273, 12.776], [8.895, 5.217, 12.665], [5.572, 4.038, 11.821], [7.473, 6.276, 16.09], [6.553, 2.74, 15.166], [9.995, 8.746, 14.87], [6.564, 4.954, 17.893], [10.414, 3.853, 14.902], [1.752, 3.051, 16.23], [1.541, 5.667, 15.124], [3.188, 1.34, 16.253], [4.174, 10.306, 11.464], [8.445, 10.361, 19.861], [3.462, 4.729, 15.596], [4.024, 6.137, 12.558]]}, "structure_after_r2SCAN": {"cell_angstrom": [10.5, 10.5, 29.0], "elements": "O Si O Si O O O Si O O Si Si O O Si Si O Si O Si O O O O O O Si O O Si Si O Si O O O O O O O O O Si O Si Si Si Si O O O O O O O O Si Si O O O O Si Si O O Si O O O O Si O O Hf O Hf O O O O O O O Hf Hf O Hf O O O O O O O O O O O Hf O Hf O O O Hf Hf O Hf O Hf O O O O Hf O O O O O Hf Hf Hf O Hf O Hf O O O O O Hf Hf O Hf Hf Hf O Hf O Hf O O Ca O O Ca Ca Ca O Sr O O Ca Sr O Ca O", "tags": "1001101011100111000101100011100111001000000110010111100010001011001111101211211111111112221221112222222121112221222121212221111122212112222111221111111111111111", "positions_angstrom": [[5.725, 1.592, 12.365], [8.084, 5.656, 6.697], [2.458, 1.23, 7.893], [1.093, 0.385, 12.616], [4.048, 6.005, 9.983], [4.621, 7.228, 5.602], [2.162, 2.727, 10.014], [8.967, 0.831, 7.281], [6.703, 6.354, 12.844], [6.398, 9.147, 11.168], [1.629, 3.095, 11.504], [7.81, 8.662, 6.898], [7.625, 8.585, 8.531], [8.274, 6.695, 10.666], [3.055, 5.935, 11.278], [7.062, 9.431, 9.767], [8.011, 5.58, 8.325], [2.859, 3.557, 5.864], [8.404, 7.239, 6.37], [0.308, 5.505, 15.621], [5.014, 1.647, 7.34], [7.762, 8.009, 15.676], [10.191, 0.393, 13.415], [6.356, 9.006, 6.266], [0.539, 3.223, 8.061], [4.599, 8.04, 8.065], [6.298, 2.681, 11.35], [9.322, 4.348, 10.014], [5.013, 8.364, 15.643], [5.016, 5.669, 6.016], [3.93, 6.607, 8.491], [8.704, 9.794, 10.37], [1.256, 7.369, 9.346], [2.327, 4.539, 11.702], [9.648, 1.973, 6.332], [4.716, 5.544, 7.594], [0.655, 0.143, 11.015], [10.43, 6.488, 9.049], [6.643, 5.344, 5.932], [5.637, 10.237, 8.855], [2.336, 6.854, 8.249], [2.965, 3.714, 7.475], [6.07, 1.26, 8.486], [7.943, 2.71, 11.616], [5.468, 5.284, 12.818], [10.417, 3.417, 6.543], [4.815, 8.59, 6.536], [8.233, 6.544, 12.307], [9.85, 0.458, 8.576], [9.314, 5.85, 15.129], [8.914, 7.842, 12.901], [2.243, 9.953, 13.233], [1.886, 7.025, 10.85], [3.967, 4.629, 5.269], [7.546, 1.38, 7.839], [0.984, 8.976, 9.141], [6.491, 9.034, 15.657], [3.644, 0.997, 6.751], [3.87, 9.921, 6.321], [9.304, 4.615, 6.312], [2.018, 1.849, 12.473], [1.226, 3.705, 5.56], [9.018, 5.849, 9.522], [9.127, 3.814, 11.498], [8.76, 9.914, 6.493], [3.258, 1.998, 5.504], [10.297, 10.026, 9.796], [6.697, -0.315, 14.534], [6.018, 2.235, 9.794], [0.039, 3.117, 11.849], [1.017, 6.992, 15.868], [2.073, 2.758, 8.428], [1.217, 4.086, 19.254], [2.943, 8.027, 21.34], [8.039, 2.669, 17.597], [8.062, 6.671, 19.525], [1.191, 6.913, 21.626], [3.014, 6.662, 17.586], [2.968, 1.346, 17.741], [0.176, 4.475, 16.968], [1.12, 9.362, 19.241], [8.346, 4.21, 18.862], [6.437, 1.444, 17.477], [3.032, 3.919, 17.38], [2.882, -0.08, 19.096], [2.988, 5.228, 19.038], [4.78, 1.391, 19.493], [9.942, 9.5, 22.728], [8.19, 3.097, 23.154], [4.689, 3.097, 23.162], [4.727, 6.653, 19.461], [8.193, 0.292, 23.103], [1.193, 8.351, 23.152], [5.374, 4.544, 14.219], [8.141, 1.426, 19.441], [1.255, 6.644, 19.46], [9.94, 8.027, 21.339], [8.19, 8.349, 23.154], [4.69, 5.54, 23.105], [2.942, 4.247, 22.73], [9.938, 0.25, 21.144], [2.943, 9.496, 22.731], [1.188, 5.541, 23.097], [6.57, 9.397, 17.295], [1.187, 0.293, 23.101], [9.939, 0.115, 18.946], [10.064, 5.27, 19.039], [8.057, 3.025, 15.625], [6.441, 9.498, 22.731], [2.944, 2.777, 21.34], [8.189, 1.662, 21.628], [4.703, 9.362, 19.096], [6.437, 2.778, 21.341], [2.943, 0.25, 21.148], [4.692, 8.348, 23.158], [1.302, 2.649, 17.676], [6.436, 5.501, 21.149], [2.822, 9.188, 17.321], [6.438, 8.029, 21.338], [9.891, 1.705, 17.534], [9.941, 5.5, 21.144], [8.19, 6.913, 21.628], [6.44, 4.246, 22.732], [1.201, 7.87, 17.777], [1.142, 1.371, 19.445], [8.2, 7.972, 17.888], [4.425, 2.122, 15.746], [4.587, 7.921, 17.669], [1.194, 3.099, 23.154], [2.942, 5.5, 21.147], [4.694, 0.291, 23.107], [4.688, 4.108, 19.314], [8.192, 5.538, 23.098], [4.685, 2.645, 17.781], [6.396, 5.32, 19.027], [9.942, 2.775, 21.339], [4.691, 6.91, 21.63], [1.193, 1.662, 21.627], [9.942, 4.247, 22.728], [9.845, 6.804, 17.784], [6.447, 0.108, 19.042], [6.422, 6.716, 17.521], [4.69, 1.66, 21.631], [6.44, 0.252, 21.147], [9.95, 9.245, 17.279], [8.108, 9.936, 12.693], [8.89, 5.036, 12.52], [5.734, 4.191, 11.605], [7.176, 5.407, 15.59], [6.281, 1.995, 14.73], [9.856, 8.156, 14.932], [6.292, 4.016, 17.38], [10.164, 2.719, 14.551], [1.554, 2.124, 15.736], [1.153, 4.687, 14.524], [2.933, 0.388, 15.644], [4.355, 10.136, 12.018], [8.203, 9.418, 19.262], [3.138, 3.869, 15.085], [4.103, 6.175, 12.49]]}, "run_times": ["melt and quench of 2 cells with the learned potential PET-MAD, 64 runs (160 atoms): 1,913 to 5,039 s each on 4 vCPUs (AMD EPYC, Intel Xeon).", "r²SCAN relaxation, 128 runs (160 atoms): 140 to 830 s each on 16 vCPUs (AMD EPYC, Intel Xeon).", "HSE06 single point, 4 runs (160 atoms): 437 to 638 s each on 16 vCPUs (AMD EPYC)."]}